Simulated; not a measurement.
{"formula": "Rb2IrBrCl5", "space_group": "I4mm", "property": "orbital make-up of the electronic states", "method": {"name": "r²SCAN+rVV10, with Löwdin's projections of the states", "program": "our DFT code", "known_error": "In our tests on 61 crystals, our DFT code and VASP agreed within 0.05 eV on a centre and 1 point on a share nine times in ten, but another choice of orbitals often changes a share by 10 to 60% of itself, and typically moves a centre by 0.1 eV, or by 0.3 for an early metal's d and 0.7 for a metal's p."}, "notes": ["Our DFT code projects the states on free atoms' orbitals, made orthogonal by Löwdin's method, and our own script averages over energy, so counts and shares are approximate.", "A shell's centre is the mean energy of the middle 80% of its filled states, over all its element's atoms, and its marks are the means around their 10% and 90% points. Its count includes its share of the bonds, so a formally empty shell has one too.", "Energies are from the Fermi level, and states are counted down to −12 eV, or −17 for Rb 4p, Br 4p and Cl 3p. A shell may have gaps between its marks, so its centre is a mean and needn't be a level. Weight in a distant band can pull a mark far out, and the centre too.", "Densities of states are of both spins, and are converged to about 5%, except beside narrow peaks and in dips. Those at the Fermi level are averaged over about 0.1 eV, so beside a steep edge they take in its tail.", "The empty d shell of Rb isn't projected on, though those of Ca, Sr and Ba are. So the other atoms' figures take in part of that weight, and can read up to about a fifth higher than they would beside one of those three.", "The rest of the states lies in shells that aren't named, such as most elements' outer s, or in no orbital, as between the atoms. Most metals' empty p shells aren't projected on, so their neighbours' counts and shares take in part of that weight.", "These states are calculated without spin–orbit coupling, which would split Br 4p, Ir 5d and Rb 4p.", "The remaining notes are on the crystal's structure and ground state.", "Without a U, r²SCAN+rVV10 can turn an insulating oxide or halide with moments into a metal.", "The magnetic orders were compared without spin–orbit coupling, which is strong on Ir, and can change which is lowest.", "r²SCAN+rVV10 can give a metal moments that are too large, or that the real one lacks, and can choose the wrong order."], "caution": "The crystal's structure or ground state is in some doubt; see the notes after the results.", "structure": {"cell": {"a": 7.014, "c": 9.76}, "sites": [["Rb", "4b", 0, 0.5, 0], ["Ir", "2a", 0, 0, 0.2489], ["Br", "2a", 0, 0, -0.0028], ["Cl", "2a", 0, 0, 0.4884], ["Cl", "8c", 0.235, 0.235, 0.249]], "relaxed_in": "r²SCAN+rVV10", "starting_structure": "a calculated one from the Alexandria database"}, "values": {"filled_shells": {"Rb 4p": {"electrons_per_atom": 6.0, "centre_eV": -9.4, "lower_mark_eV": -9.5, "upper_mark_eV": -9.3}, "Ir 5d": {"electrons_per_atom": 7.1, "centre_eV": -2.98, "lower_mark_eV": -5.0, "upper_mark_eV": -0.2}, "Br 4p": {"electrons_per_atom": 5.3, "centre_eV": -2.13, "lower_mark_eV": -4.6, "upper_mark_eV": -0.7}, "Cl 3p": {"electrons_per_atom": 5.4, "centre_eV": -2.57, "lower_mark_eV": -4.8, "upper_mark_eV": -1.0}}, "states_at_the_fermi_level_per_eV_per_atom": 0.66, "mean_states_per_eV_per_atom_in_ranges_from_the_fermi_level": {"−1.5 to 0 eV": 0.85, "−0.3 to 0 eV": 0.73, "0 to 0.3 eV": 0.37, "0 to 1.5 eV": 0.075}, "shares_at_the_fermi_level_percent": {"Ir 5d": 56, "Cl 3p": 34, "Br 4p": 8, "the rest": 2}, "states_at_the_fermi_level_per_eV_per_atom_of_its_element": {"Ir 5d": 3.31, "Br 4p": 0.5, "Cl 3p": 0.41}}, "ground_state": {"method": "r²SCAN+rVV10", "program": "our DFT code", "energy_above_hull_meV_per_atom": 4, "magnetic_order": "ferromagnetic", "kind_of_order_is_decided_in_this_method": false}, "notes_on_the_results": {"notes": ["Within 1.5 eV of the Fermi level the density of states, per eV and atom and averaged over about 0.1 eV, is highest (1.79) at −1.45 eV. It stays above half of that from −2.38 to −1.07 eV, which reaches beyond those 1.5 eV. Within 1.5 eV of the Fermi level it is lowest (0.000) at +1.10 eV.", "The remaining notes are on the crystal's structure and ground state.", "The magnetic order is undecided, since the lowest states are too close to rank with confidence.", "The Ir ions lie on a symmetry axis and, by a rough count from the net moment, may have their d level partly filled. Uniform strains that split it led to no clearly lower state, but no run started from a Jahn–Teller distortion that alternates from ion to ion. So r²SCAN+rVV10 could have missed a gap that needs such a distortion, or an order of the orbitals or charges.", "Spin–orbit coupling takes the ground state's density of states at the Fermi level from 0.66 to 0.27 per eV per atom. So large a change may come from a sharp peak, and is then unreliable.", "Spin–orbit coupling takes the ground state's largest spin moment from 0.51 to 0.31 μB."]}, "run_times": {"this_property": ["Our DFT code, r²SCAN+rVV10 single point with density of states (9 atoms, 7×7×7 k-mesh, 13×13×13 k-mesh for the density of states, spin-polarised): 2.4 min on 16 vCPUs (Intel Xeon)."]}}